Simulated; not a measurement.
{"formula": "Ba2TiO4", "space_group": "P2_1/c", "property": "point defect", "of": {"defect": "Ta on Ti's site"}, "method": {"name": "r²SCAN supercell at one k-point, searched from several starting structures in PBEsol, relaxed in VASP, given its energies by single points in our DFT code, corrected for its size, and set against HSE06's band edges, with VASP's changes of energy in a larger supercell of 112 atoms", "program": "VASP 6.6.1 for the supercells' structures, with our DFT code for their energies, our DFT code for the band edges and the permittivity, and pydefect 0.10.1 for the correction", "known_error": "Twenty donors' levels were 0.15 eV from measured ones on average, but the seven deeper than 0.1 eV were 0.4 off and the worst 1.4; formation energies were 0.5 eV off for Schottky and Frenkel pairs, nearly all in halides, and a like calculation of neutral oxygen vacancies was 0.8 eV off; those tests had no larger supercell. All those tests but the oxygen vacancies' had VASP's energies for the supercells, and not our DFT code's. The cells weren't relaxed again in our DFT code, which would usually change the energies only slightly."}, "notes": ["Charges from +1 to −1 were calculated, in a supercell of 56 atoms whose images lie 9.8 Å apart. There, at one mean-value k-point, away from Γ, VASP relaxed 16 defect structures with PBEsol, and then, with r²SCAN, the best at each charge that the defect held. A relaxation stops, often at its first step in the second functional, once it is predicted to gain under 4 meV more in the first or 8 meV in the second, and that gain is counted. One that runs out of steps may have up to 50 meV left. The size correction (after Kumagai and Oba) uses a static permittivity of 13.0 to 16.5 by axis.", "Where Ta has a partly filled d or f shell, its levels are less sure, since r²SCAN misplaces such a shell.", "Each charge's spin was chosen at a k-point that splits degenerate levels, and in PBEsol unless another came close there, so a higher one may be the true one. Only the nearest neighbours are listed, so longer bonds may be left out. In such a compound of Ti, HSE06's gap may be too wide as well as too narrow, and the levels' depths err with it. The edges' error also passes into the formation energies of charged states, and of those with a shallow or localised carrier.", "Spin–orbit coupling is left out, though it is strong in the 5d shell of Ta, so any level or spin that involves that shell is less sure.", "The remaining notes are on the crystal's structure and ground state.", "In a wide-gap oxide of Ti, V, Nb, Ta, Mo or W, the gap in r²SCAN is typically 0 to 15% below the measured edge of absorption, by our tests."], "caution": "Some of these results are doubtful; see the notes after them.", "values": {"host_band_gap_eV": 5.74, "stable_charges": [1], "further_charges_may_be_stable": true, "transition_levels": [], "formation_energy_with_fermi_level_at_valence_band_top_eV": {"+1": -3.69}, "formation_energy_with_fermi_level_in_mid_gap_eV": -0.82, "growth_for_these_energies": {"favours_the_defect": "most", "chemical_potentials_from_elements_at_0_K_eV": {"Ta": 0.0, "Ti": -1.38}, "in_equilibrium_with": ["elemental Ta", "solid Ba₃TiO₅ from the Materials Project", "solid Ba₄Ta₂O₉ from the Materials Project"]}}, "structure": {"cell": {"a": 6.148, "b": 7.682, "c": 11.873, "beta": 117.45}, "sites": [["Ba", "4e", 0.0251, -0.0011, 0.3007], ["Ba", "4e", 0.3069, 0.1594, 0.0743], ["Ti", "4e", 0.3434, 0.72, 0.0828], ["O", "4e", 0.1424, 0.6755, 0.6375], ["O", "4e", 0.2591, 0.6813, 0.4281], ["O", "4e", 0.2791, 0.0091, 0.5655], ["O", "4e", 0.3336, 0.2397, 0.8116]], "relaxed_in": "r²SCAN", "starting_structure": "a measured one from the Crystallography Open Database"}, "ground_state": {"method": "r²SCAN", "program": "our DFT code", "energy_above_hull_meV_per_atom": 0, "magnetic_order": "none"}, "notes_on_the_results": {"notes": ["Aligned by the mean electrostatic potential, HSE06's valence-band top lies 0.70 eV below r²SCAN's, and its conduction-band bottom 0.29 eV above r²SCAN's, whose gap is 4.75 eV with the supercell's settings. Unless it is said below, a deep level stays put while those edges move, so its depth changes by that edge's shift.", "The formation energies and levels are from single points in our DFT code with r²SCAN, at the same k-point, on the structures that VASP relaxed: the perfect cell's and the defect's at charges of +1, 0 and −1. The elements' energies are our DFT code's too, as the chemical potentials are. The structures, the spins, the orbitals that decide which states count, the changes in the larger supercell and the relaxation that follows a capture are VASP's. So are r²SCAN's own gap and band edges above.", "With r²SCAN, VASP also relaxed the states that are stable or nearly so in a larger supercell, of 112 atoms whose images lie 13.1 Å apart, and corrected them likewise. That changed their energies by −0.02 eV at +1, −0.01 eV at 0 and −0.04 eV at −1. The results include those changes, while the structures, the relaxation that follows a capture and any other state's energy are the first cell's. Counting from the valence-band top, the first cell alone gave (+1/−1) at 4.84 eV. Not all of that is settled.", "At a charge of +1, it has 4 O at 1.85 Å, where Ti had 4 O at 1.79 to 1.83 Å. At a charge of −1, it has 4 O at 1.90 to 1.98 Å, where Ti had 4 O at 1.79 to 1.83 Å, and one O atom has moved 1.4 Å off its site.", "The following capture's numbers are only for information, and aren't settled, since the energy of one of its two charges isn't. At a charge of −1 the defect can capture a hole from the valence-band top, which frees 4.76 eV. The atoms then rearrange, by 10.4 amu^½ Å in mass-weighted distance, and give 1.12 eV to phonons, so the emission peaks at 3.65 eV. Of that relaxation, 0.39 eV is the correction for the cell's size, mostly for the ions' polarisation beyond it. The motion and its forces are only those within the cell. An atom moves by 1.5 Å or more, so that distance is too long if a like site lies nearer. By the forces that set off that motion, the phonons' mean energy is 40 meV, and so the Huang–Rhys factor is 28. That makes the band 0.50 eV wide at half its height in the cold, and 0.62 eV at 300 K. The two states' parabolas cross 3.0 eV up, which is the classical barrier to capture without light. Any error in HSE06's gap passes into these energies. This capture is at the level (0/−1), 4.76 eV above the valence-band top and 0.97 eV below the conduction-band bottom. That isn't among the levels above, since the state at a charge of 0 misses being stable by 0.07 eV where it comes nearest. In that state, with one unpaired electron and 46% of the atoms' spin on one Ta, it has 4 O at 1.84 to 1.95 Å, where Ti had 4 O at 1.79 to 1.83 Å.", "At a charge of −1, but for the move of the conduction-band bottom to HSE06's, electrons are bound hardly more deeply than in the perfect crystal, if at all, and may lie on the host. So that charge isn't counted. Whether a charge more negative than +1 is stable isn't known, since that turns on an energy that this method can't give.", "These numbers aren't settled, and are only for information. With the Fermi level at the valence-band top, the formation energy came out at 1.21 eV at a charge of 0 and 5.97 eV at −1. Counted from the valence-band top, the runs put the level (+1/−1) at 4.83 eV.", "O₂ is taken as no richer than at 1000 K and 1 bar, and all else is at 0 K. With the Fermi level less than 3.69 eV above the valence-band top its energy is below zero, so it would form until it had pushed the Fermi level back."]}, "run_times": {"this_property": ["Our DFT code, r²SCAN single point, 5 runs: from 14 s (28 atoms, 24 k-points) to 2.1 min (56 atoms, 1 k-point, spin-polarised) on 4 vCPUs, summing to 4.0 min.", "Our DFT code, HSE06 single point with band energies (28 atoms, 12 k-points, bands at 7 k-points): 4.8 min on 16 vCPUs (AMD EPYC).", "Our DFT code, r²SCAN single point with band energies (28 atoms, 40 k-points, bands at 4 k-points): 10 s on 16 vCPUs (AMD EPYC).", "Our DFT code, r²SCAN DFPT Γ-point phonons, permittivity and Born charges with their ground state (28 atoms, 24 k-points, further k-points of its own for the field's response): 1.8 min on 16 vCPUs (AMD EPYC).", "pydefect, finite-size charge corrections, 18 runs: 2 to 3 s each on 4 vCPUs, summing to 39 s.", "Its runs, timed or not, include those on the perfect crystal, and any on an element, but not those behind its hull of competing phases."]}}